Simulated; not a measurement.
{"formula": "Ti2RuS4", "space_group": "C2/m", "property": "orbital make-up of the electronic states", "method": {"name": "r²SCAN, with Löwdin's projections of the states", "program": "our DFT code", "known_error": "In our tests on 61 crystals, our DFT code and VASP agreed within 0.05 eV on a centre and 1 point on a share nine times in ten, but another choice of orbitals often changes a share by 10 to 60% of itself, and typically moves a centre by 0.1 eV, or by 0.3 for an early metal's d and 0.7 for a metal's p."}, "notes": ["Our DFT code projects the states on free atoms' orbitals, made orthogonal by Löwdin's method, and our own script averages over energy, so counts and shares are approximate.", "A shell's centre is the mean energy of the middle 80% of its filled states, over all its element's atoms, and its marks are the means around their 10% and 90% points. Its count includes its share of the bonds, so a formally empty shell has one too.", "Energies are from the Fermi level, and states are counted down to −12 eV, or −17 for Ti 3d and S 3p. A shell may have gaps between its marks, so its centre is a mean and needn't be a level. Weight in a distant band can pull a mark far out, and the centre too.", "Densities of states are of both spins, and are converged to about 5%, except beside narrow peaks and in dips. Those at the Fermi level are averaged over about 0.1 eV, so beside a steep edge they take in its tail.", "The rest of the states lies in shells that aren't named, such as most elements' outer s, or in no orbital, as between the atoms. Most metals' empty p shells aren't projected on, so their neighbours' counts and shares take in part of that weight."], "values": {"filled_shells": {"Ti 3d": {"electrons_per_atom": 2.8, "centre_eV": -3.12, "lower_mark_eV": null, "upper_mark_eV": -0.3}, "Ru 4d": {"electrons_per_atom": 7.1, "centre_eV": -2.74, "lower_mark_eV": -6.0, "upper_mark_eV": -0.7}, "S 3p": {"electrons_per_atom": 4.5, "centre_eV": -4.69, "lower_mark_eV": -6.6, "upper_mark_eV": -2.4}}, "states_at_the_fermi_level_per_eV_per_atom": 0.54, "mean_states_per_eV_per_atom_in_ranges_from_the_fermi_level": {"−1.5 to 0 eV": 0.57, "−0.3 to 0 eV": 0.46, "0 to 0.3 eV": 0.7, "0 to 1.5 eV": 0.78}, "shares_at_the_fermi_level_percent": {"Ti 3d": 60, "Ru 4d": 21, "S 3p": 14, "the rest": 6}, "states_at_the_fermi_level_per_eV_per_atom_of_its_element": {"Ti 3d": 1.12, "Ru 4d": 0.79, "S 3p": 0.13}}, "structure": {"cell": {"a": 12.64, "b": 3.449, "c": 5.873, "beta": 117.05}, "sites": [["Ti", "4i", 0.2565, 0, 0.2684], ["Ru", "2a", 0, 0, 0], ["S", "4i", 0.1173, 0, 0.4519], ["S", "4i", 0.3764, 0, 0.0382]], "relaxed_in": "r²SCAN", "starting_structure": "a calculated one from the Open Quantum Materials Database"}, "ground_state": {"method": "r²SCAN", "program": "our DFT code", "energy_above_hull_meV_per_atom": 38, "magnetic_order": "none"}, "notes_on_the_results": {"notes": ["Part of Ti 3d lies far down, among the s bands, which pull its lower mark down to −8.2 eV, so that isn't given as a value.", "Within 1.5 eV of the Fermi level the density of states, per eV and atom and averaged over about 0.1 eV, is highest (1.14) at the upper end of that range. Within 1.5 eV of the Fermi level it is lowest (0.29) at −0.60 eV."]}, "run_times": {"this_property": ["Our DFT code, r²SCAN single point with density of states (7 atoms, 847 k-points, 5,200-point k-mesh for the density of states): 30 s on 16 vCPUs (AMD EPYC)."]}}